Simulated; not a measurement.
{"series": "SH on the dangling bonds in a stack of SiO₂ on strained Si₀.₅Ge₀.₅(001)", "what_changes": "the site", "about": "These values are gathered from the members' own records, and the series may have further members that aren't given here. A pair of members is compared in the methods that have both. The methods disagree on it if two put it in opposite orders, each by more than any stated margin, and it's otherwise too close to tell if one is within that margin. Signs are counted likewise. A percentage is null where the mean size is within the margin. Agreement between methods doesn't show that they're right.", "quantities": [{"quantity": "the binding energy against the free atoms or radicals, in eV, with the Fermi level at mid-gap in Si₀.₅Ge₀.₅", "methods_and_checks": ["Plane-wave PAW DFT, with waves that fade out about a cutoff of 510 eV and end at 561, the one k-point (¼, ¼, ¼) and 0.01 eV of Gaussian smearing. The meta-GGA r²SCAN and the screened hybrid HSE06 each relaxed all the atoms, at a fixed lattice. The learned potential PET-MAD proposed the forms. Each defect is in its lowest held charge, and a group such as OH is whole unless a note says otherwise. A layer's band edges are calculated apart, in the same functional on a k-mesh, and lined up by the potential at its inner atoms. They are the bulk material's, and lack a thin layer's confinement, though a monolayer's are those of the lone sheet. A crystal's have r²SCAN's shift from spin–orbit coupling, which nothing else has, and a glass's lie in the tails of its bands. Against 10 measured activation energies of H₂'s reaction with dangling bonds and of the H's loss, with zero-point terms, HSE06 was 0.35 eV off on average (16% of their size). That missed our marks, but beat predicting no change between like cases. The others' mean misses were: HISS 0.36 eV (17%), r²SCAN 0.39 eV (18%). At the Si and Ge of a channel, its barriers counted from H₂ in the gas were on average 0.33 eV too low (21%), and its energies to free an H atom 0.48 eV too high (18%). Some of the measured barriers count from H₂ dissolved in the oxide, which could move that first error by 0.1 eV (6%) either way. Those are all in Si, SiGe, SiC or SiO₂, and no other material's, passivant's or step's energy was checked. r²SCAN's anharmonic X–H stretches were on average 2.6% from 12 measured ones, some of them on free surfaces. That failed our check, as it did no better between like cases than predicting no change. Against 10 measured levels of dangling bonds at Si and SiC under SiO₂, HSE06 was 0.58 eV off on average (28% of the gap). That failed our check, as it did no better between like cases than predicting no change. On Si its +1/0 levels were on average 0.31 eV too low (28%), and its 0/−1 levels 0.13 eV too high (12%). On SiC those of a C adatom over a second-layer C, which may not be the measured centre, were 2.01 eV too high (62%). Against 46 measured levels of main-group defects in bulk crystals, placed in the middle of such stacks' channels, HSE06 gave a value for 43, and was 0.13 eV off on average (7% of the gap). That missed our marks, but beat predicting no change between like cases. Against 24 measured levels of transition metals placed likewise, HSE06 was 0.18 eV off on average (13% of the gap). That passed our check. Against 9 measured levels in insulators, which are less surely assigned, HSE06 gave a value for 7, and was 0.54 eV off on average (8% of the insulator's calculated gap), mostly too low. That missed our marks, but beat predicting no change between like cases. Against 36 measured valence offsets at insulators, HSE06 was 0.73 eV off on average (36% of their size), mostly too low. That missed our marks, but beat predicting no change between like cases. HSE06's isotropic hyperfine couplings were a median of 22% from 9 measured ones. That missed our marks, but beat predicting no change between like cases. For SiO₂ on strained Si₀.₅Ge₀.₅(001), the HSE06 barrier for electrons from Si₀.₅Ge₀.₅ into amorphous SiO₂, as a mean over its interfaces, is 0.70 eV (23%) under one laboratory's measurement. On SiO₂ on strained Si₀.₅Ge₀.₅(001): The disorder of so small a cell leaves a built-in field of about 0.5 V/nm in the film, in HSE06, which shifts its levels with depth."], "members": [{"member": "a dangling bond on Si, backed by one Ge, one O and one Si, at H111, 0.7 Å into the Si₀.₅Ge₀.₅ from interface 2, strained Si₀.₅Ge₀.₅(001) under SiO₂", "note": "The stack was built round an H atom at this site, so a larger passivant may have less room than one that was there as the insulator grew.", "HSE06": 1.35, "HISS": 1.35, "r²SCAN": 1.53}, {"member": "a dangling bond on Si, backed by three O, at H113, 3.2 Å into the amorphous SiO₂ from interface 2, strained Si₀.₅Ge₀.₅(001) under SiO₂", "note": "The stack was built round an H atom at this site, so a larger passivant may have less room than one that was there as the insulator grew.", "HSE06": 4.0, "HISS": 4.02, "r²SCAN": 4.06}, {"member": "a dangling bond on Si, backed by two Si and one Ge (a centre of the Pb family), at H106, 0.9 Å into the Si₀.₅Ge₀.₅ from interface 1, strained Si₀.₅Ge₀.₅(001) under SiO₂", "note": "At mid-gap HSE06 has the charge −1 when bare, and 0 with the passivant. The stack was built round an H atom at this site, so a larger passivant may have less room than one that was there as the insulator grew.", "HSE06": 2.79, "HISS": 2.93, "r²SCAN": 2.88}, {"member": "a dangling bond on Si, backed by two Si and one Ge, at H110, 0.8 Å into the Si₀.₅Ge₀.₅ from interface 2, strained Si₀.₅Ge₀.₅(001) under SiO₂", "note": "The stack was built round an H atom at this site, so a larger passivant may have less room than one that was there as the insulator grew.", "HSE06": 2.34, "HISS": 2.41, "r²SCAN": 2.47}], "agreement": {"margin": 0.05, "all methods": {"on_each_member's_sign": {"agree": 4, "disagree": 0}, "on_each_pair's_order": {"agree": 6, "disagree": 0}}, "HISS against HSE06": {"on_each_member's_sign": {"agree": 4, "disagree": 0}, "on_each_pair's_order": {"agree": 6, "disagree": 0}, "mean_difference": 0.0575, "mean_absolute_difference_as_percent_of_the_mean_size": 2.2, "mean_absolute_difference_in_changes_between_members_as_percent_of_their_mean_size": 5.6}, "r²SCAN against HSE06": {"on_each_member's_sign": {"agree": 4, "disagree": 0}, "on_each_pair's_order": {"agree": 6, "disagree": 0}, "mean_difference": 0.115, "mean_absolute_difference_as_percent_of_the_mean_size": 4.4, "mean_absolute_difference_in_changes_between_members_as_percent_of_their_mean_size": 4.8}}}, {"quantity": "the energy that passivation takes up, in eV, with atoms exchanged with their elements and the Fermi level at mid-gap in Si₀.₅Ge₀.₅", "methods_and_checks": ["Plane-wave PAW DFT, with waves that fade out about a cutoff of 510 eV and end at 561, the one k-point (¼, ¼, ¼) and 0.01 eV of Gaussian smearing. The meta-GGA r²SCAN and the screened hybrid HSE06 each relaxed all the atoms, at a fixed lattice. The learned potential PET-MAD proposed the forms. Each defect is in its lowest held charge, and a group such as OH is whole unless a note says otherwise. A layer's band edges are calculated apart, in the same functional on a k-mesh, and lined up by the potential at its inner atoms. They are the bulk material's, and lack a thin layer's confinement, though a monolayer's are those of the lone sheet. A crystal's have r²SCAN's shift from spin–orbit coupling, which nothing else has, and a glass's lie in the tails of its bands. Against 10 measured activation energies of H₂'s reaction with dangling bonds and of the H's loss, with zero-point terms, HSE06 was 0.35 eV off on average (16% of their size). That missed our marks, but beat predicting no change between like cases. The others' mean misses were: HISS 0.36 eV (17%), r²SCAN 0.39 eV (18%). At the Si and Ge of a channel, its barriers counted from H₂ in the gas were on average 0.33 eV too low (21%), and its energies to free an H atom 0.48 eV too high (18%). Some of the measured barriers count from H₂ dissolved in the oxide, which could move that first error by 0.1 eV (6%) either way. Those are all in Si, SiGe, SiC or SiO₂, and no other material's, passivant's or step's energy was checked. r²SCAN's anharmonic X–H stretches were on average 2.6% from 12 measured ones, some of them on free surfaces. That failed our check, as it did no better between like cases than predicting no change. Against 10 measured levels of dangling bonds at Si and SiC under SiO₂, HSE06 was 0.58 eV off on average (28% of the gap). That failed our check, as it did no better between like cases than predicting no change. On Si its +1/0 levels were on average 0.31 eV too low (28%), and its 0/−1 levels 0.13 eV too high (12%). On SiC those of a C adatom over a second-layer C, which may not be the measured centre, were 2.01 eV too high (62%). Against 46 measured levels of main-group defects in bulk crystals, placed in the middle of such stacks' channels, HSE06 gave a value for 43, and was 0.13 eV off on average (7% of the gap). That missed our marks, but beat predicting no change between like cases. Against 24 measured levels of transition metals placed likewise, HSE06 was 0.18 eV off on average (13% of the gap). That passed our check. Against 9 measured levels in insulators, which are less surely assigned, HSE06 gave a value for 7, and was 0.54 eV off on average (8% of the insulator's calculated gap), mostly too low. That missed our marks, but beat predicting no change between like cases. Against 36 measured valence offsets at insulators, HSE06 was 0.73 eV off on average (36% of their size), mostly too low. That missed our marks, but beat predicting no change between like cases. HSE06's isotropic hyperfine couplings were a median of 22% from 9 measured ones. That missed our marks, but beat predicting no change between like cases. For SiO₂ on strained Si₀.₅Ge₀.₅(001), the HSE06 barrier for electrons from Si₀.₅Ge₀.₅ into amorphous SiO₂, as a mean over its interfaces, is 0.70 eV (23%) under one laboratory's measurement. On SiO₂ on strained Si₀.₅Ge₀.₅(001): The disorder of so small a cell leaves a built-in field of about 0.5 V/nm in the film, in HSE06, which shifts its levels with depth."], "members": [{"member": "a dangling bond on Si, backed by one Ge, one O and one Si, at H111, 0.7 Å into the Si₀.₅Ge₀.₅ from interface 2, strained Si₀.₅Ge₀.₅(001) under SiO₂", "note": "The stack was built round an H atom at this site, so a larger passivant may have less room than one that was there as the insulator grew.", "HSE06": 0.0, "HISS": -0.11, "r²SCAN": -0.09}, {"member": "a dangling bond on Si, backed by three O, at H113, 3.2 Å into the amorphous SiO₂ from interface 2, strained Si₀.₅Ge₀.₅(001) under SiO₂", "note": "The stack was built round an H atom at this site, so a larger passivant may have less room than one that was there as the insulator grew.", "HSE06": -2.65, "HISS": -2.78, "r²SCAN": -2.62}, {"member": "a dangling bond on Si, backed by two Si and one Ge (a centre of the Pb family), at H106, 0.9 Å into the Si₀.₅Ge₀.₅ from interface 1, strained Si₀.₅Ge₀.₅(001) under SiO₂", "note": "At mid-gap HSE06 has the charge −1 when bare, and 0 with the passivant. The stack was built round an H atom at this site, so a larger passivant may have less room than one that was there as the insulator grew.", "HSE06": -1.45, "HISS": -1.7, "r²SCAN": -1.44}, {"member": "a dangling bond on Si, backed by two Si and one Ge, at H110, 0.8 Å into the Si₀.₅Ge₀.₅ from interface 2, strained Si₀.₅Ge₀.₅(001) under SiO₂", "note": "The stack was built round an H atom at this site, so a larger passivant may have less room than one that was there as the insulator grew.", "HSE06": -0.99, "HISS": -1.18, "r²SCAN": -1.03}], "agreement": {"margin": 0.05, "all methods": {"on_each_member's_sign": {"agree": 3, "disagree": 0, "too_close_to_tell": 1}, "on_each_pair's_order": {"agree": 6, "disagree": 0}}, "HISS against HSE06": {"on_each_member's_sign": {"agree": 3, "disagree": 0, "too_close_to_tell": 1}, "on_each_pair's_order": {"agree": 6, "disagree": 0}, "mean_difference": -0.17, "mean_absolute_difference_as_percent_of_the_mean_size": 13.4, "mean_absolute_difference_in_changes_between_members_as_percent_of_their_mean_size": 5.7}, "r²SCAN against HSE06": {"on_each_member's_sign": {"agree": 3, "disagree": 0, "too_close_to_tell": 1}, "on_each_pair's_order": {"agree": 6, "disagree": 0}, "mean_difference": -0.0225, "mean_absolute_difference_as_percent_of_the_mean_size": 3.3, "mean_absolute_difference_in_changes_between_members_as_percent_of_their_mean_size": 4.9}}}]}